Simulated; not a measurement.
{"formula": "SrAs2O6", "space_group": "P-31m", "property": "large polarons", "method": {"name": "r²SCAN, by Fröhlich's model and Feynman's solution of it, from the band masses, the Born charges and the vibrations at Γ", "program": "dft", "known_error": "In our tests on six simple semiconductors and halides, the electrons' coupling lay within 20% of the value that follows from measurements in five (listed by Devreese, arXiv:cond-mat/0004497) and was half of it in CuCl (whose measured phonon we took from memory), and holes, edges of d or f bands and compounds of Pb, Bi or Po weren't tested."}, "notes": ["Spin–orbit coupling is left out. Where the edge is made of the p, d or f levels of As, it can change a mass severalfold, and the other values change with the mass.", "Masses are in electron masses, at the polar phonons' energy from each band edge, and α is the Fröhlich coupling. The model leaves out short-range forces, which can trap a carrier whatever its α.", "Here k is in the reciprocal vectors of the cell that is given.", "The remaining notes are on the crystal's structure and ground state.", "The gap in r²SCAN is typically 20 to 30% too narrow, by our tests."], "caution": "Some of these results are doubtful; see the notes after them.", "structure": {"cell": {"a": 4.871, "c": 5.461}, "sites": [["Sr", "1a", 0, 0, 0], ["As", "2d", "1/3", "2/3", 0.5], ["O", "6k", 0.3829, 0, 0.31]], "relaxed_in": "r²SCAN", "starting_structure": "a calculated one from the Materials Project"}, "values": {"electron_frohlich_coupling": 2.1, "electron_polaron_binding_meV": 138, "electron_polaron_mass_m_e": 0.71, "hole_frohlich_coupling": null, "hole_polaron_binding_meV": null, "hole_polaron_mass_m_e": null, "mean_longitudinal_polar_phonon_meV": 64}, "ground_state": {"method": "r²SCAN", "program": "dft", "energy_above_hull_meV_per_atom": 0, "magnetic_order": "none"}, "notes_on_the_results": {"notes": ["ε∞ is 3.26 and ε₀ is 9.60, and 1/ε∞ − 1/ε₀, as a mean over directions, is 0.201. The longitudinal polar modes that screen most lie between 23 and 95 meV. One mean stands for them only roughly.", "Electrons, at Γ: the conductivity mass is 0.47, and α uses ⟨√m⟩² = 0.47. Summed over the polar modes, α is 2.10, and with a mean phonon of 64 meV the length √(ħ/2mω) is 11.2 Å. The polaron is bound by 138 meV, and its mass is 0.71.", "Holes, at a point near k = (0.19, 0.16, 0.03): the conductivity mass is 4.9, and α uses ⟨√m⟩² = 6.8. Summed over the polar modes, α is 7.89, and with a mean phonon of 65 meV the length √(ħ/2mω) is 2.9 Å. The polaron is bound by 617 meV, and its mass is 780. With the band's anisotropy, the coupling is taken to add to the polaron's mass as α = 10.69 would in a round band. By direction and band, the masses run from about 2.4 to 20 or more, so one mass stands for them only roughly. The polaron's binding and mass are unsure, since so strongly coupled a carrier may well trap itself and hop, which a large polaron's model doesn't describe. None of these numbers for the holes counts as a value, since in r²SCAN another valley at a point near k = (0.57, −0.14, 0.45), or a flat stretch of the band, lies within 0.05 eV of their edge, and the model leaves that out."]}, "run_times": {"this_property": ["r²SCAN DFPT Γ-point phonons, permittivity and Born charges with their ground state (9 atoms, 96 k-points, 96-point k-mesh for the density and further k-points of its own for the field's response): 12 s on 16 vCPUs (AMD EPYC).", "r²SCAN single point with band energies, 5 runs (9 atoms, 96 k-points): from 5 s (bands at 1 k-point) to 9 s (bands at 56 k-points) on 4 vCPUs (AMD EPYC), summing to 33 s.", "r²SCAN single point with band energies (9 atoms, 96 k-points, bands at 393 k-points): 10 s on 16 vCPUs (AMD EPYC).", "Together these used 8.1 vCPU-minutes."]}}